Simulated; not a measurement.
{"formula": "Y3Pt8Ag", "space_group": "R3m", "property": "orbital make-up of the electronic states", "method": {"name": "r²SCAN, with Löwdin's projections of the states", "program": "our DFT code", "known_error": "In our tests on 61 crystals, our DFT code and VASP agreed within 0.05 eV on a centre and 1 point on a share nine times in ten, but another choice of orbitals often changes a share by 10 to 60% of itself, and typically moves a centre by 0.1 eV, or by 0.3 for an early metal's d and 0.7 for a metal's p."}, "notes": ["Our DFT code projects the states on free atoms' orbitals, made orthogonal by Löwdin's method, and our own script averages over energy, so counts and shares are approximate.", "A shell's centre is the mean energy of the middle 80% of its filled states, over all its element's atoms, and its marks are the means around their 10% and 90% points. Its count includes its share of the bonds, so a formally empty shell has one too.", "Energies are from the Fermi level, and states are counted down to −12 eV, or −17 for Y 4d. A shell may have gaps between its marks, so its centre is a mean and needn't be a level. Weight in a distant band can pull a mark far out, and the centre too.", "Densities of states are of both spins, and are converged to about 5%, except beside narrow peaks and in dips. Those at the Fermi level are averaged over about 0.1 eV, so beside a steep edge they take in its tail.", "The rest of the states lies in shells that aren't named, such as most elements' outer s, or in no orbital, as between the atoms. Most metals' empty p shells aren't projected on, so their neighbours' counts and shares take in part of that weight.", "The d shell of Y is wide enough to take in part of the neighbours' states, so its weight in the filled states and at the Fermi level can be too high.", "These states are calculated without spin–orbit coupling, which would split Pt 5d."], "structure": {"cell": {"a": 5.366, "c": 26.394}, "sites": [["Y", "3a", 0, 0, 0], ["Y", "3a", 0, 0, 0.13], ["Y", "3a", 0, 0, 0.5182], ["Pt", "3a", 0, 0, 0.3198], ["Pt", "3a", 0, 0, 0.8199], ["Pt", "9b", 0.1665, 0.8335, 0.4042], ["Pt", "9b", 0.1682, 0.8318, 0.9026], ["Ag", "3a", 0, 0, 0.637]], "relaxed_in": "r²SCAN", "starting_structure": "a calculated one from the Alexandria database"}, "values": {"filled_shells": {"Y 4d": {"electrons_per_atom": 2.0, "centre_eV": -3.17, "lower_mark_eV": -5.9, "upper_mark_eV": -0.4}, "Pt 5d": {"electrons_per_atom": 9.0, "centre_eV": -3.49, "lower_mark_eV": -5.7, "upper_mark_eV": -1.3}, "Ag 4d": {"electrons_per_atom": 9.8, "centre_eV": -4.49, "lower_mark_eV": -5.5, "upper_mark_eV": -2.9}}, "states_at_the_fermi_level_per_eV_per_atom": 0.53, "mean_states_per_eV_per_atom_in_ranges_from_the_fermi_level": {"−1.5 to 0 eV": 0.65, "−0.3 to 0 eV": 0.63, "0 to 0.3 eV": 0.42, "0 to 1.5 eV": 0.4}, "shares_at_the_fermi_level_percent": {"Pt 5d": 55, "Y 4d": 20, "the rest": 25}, "states_at_the_fermi_level_per_eV_per_atom_of_its_element": {"Y 4d": 0.42, "Pt 5d": 0.43, "Ag 4d": 0.03}}, "ground_state": {"method": "r²SCAN", "program": "our DFT code", "energy_above_hull_meV_per_atom": 2, "magnetic_order": "none"}, "notes_on_the_results": {"notes": ["Within 1.5 eV of the Fermi level the density of states, per eV and atom and averaged over about 0.1 eV, is highest (1.14) at −1.40 eV. Within 1.5 eV of the Fermi level it is lowest (0.24) at +1.30 eV."]}, "run_times": {"this_property": ["Our DFT code, r²SCAN single point with density of states (12 atoms, 8×8×8 k-mesh, 14×14×14 k-mesh for the density of states): 2.1 min on 16 vCPUs (Intel Xeon)."]}}